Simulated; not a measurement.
{"formula": "ZrTi2Fe3", "space_group": "P4/mmm", "property": "electric field gradients and quadrupole couplings", "method": {"name": "r²SCAN", "program": "dft", "known_error": "In our tests on 74 crystals, none a known magnet or with a U, 83 quadrupole couplings lay typically 10% from the measured ones, but small ones can be far off, and in four salts with nearly degenerate d orbitals Fe's Mössbauer splittings were mostly 1.6 to 3 times too large."}, "notes": ["The gradients are for atoms at rest. Vzz is the tensor's principal value of largest size. A coupling is the size of eQVzz/h, for the isotope's tabulated quadrupole moment Q (Stone, IAEA, INDC(NDS)-0833, 2021). A site's number counts its element's sites in the structure's order.", "The gradients are those of the magnetic state, whose order, uneven filling of the orbitals or slight distortion can give a site a gradient or an asymmetry that the structure's symmetry forbids. Where it makes a site's atoms differ, the largest is given. An NQR line leaves out the hyperfine field of that order, which would split it.", "The remaining notes are on the crystal's structure and ground state.", "r²SCAN puts the magnetic metals Cr, Fe and Co too low in energy beside many of their compounds, so one that has been made can seem unstable, most of all where that element is among its competing phases.", "r²SCAN can give a metal moments that are too large, or that the real one lacks, and can choose the wrong order."], "caution": "Some of these results are doubtful; see the notes after them.", "structure": {"cell": {"a": 3.078, "c": 9.272}, "sites": [["Zr", "1a", 0, 0, 0], ["Ti", "2g", 0, 0, 0.3387], ["Fe", "1d", 0.5, 0.5, 0.5], ["Fe", "2h", 0.5, 0.5, 0.1845]], "relaxed_in": "r²SCAN", "starting_structure": "a calculated one from the Alexandria database"}, "values": {"sites": {"Zr": {"Vzz_1e21_V_per_m2": -3.69, "asymmetry": 0.0, "isotope": "91Zr", "quadrupole_coupling_size_MHz": 15.7, "highest_NQR_line_MHz": 4.72}, "Ti": {"Vzz_1e21_V_per_m2": 0.23, "asymmetry": 0.0, "Vzz_axis": "along c", "isotope": "49Ti", "quadrupole_coupling_size_MHz": 1.34, "highest_NQR_line_MHz": 0.288}, "Fe1": {"Vzz_1e21_V_per_m2": -0.55, "asymmetry": 0.0}, "Fe2": {"Vzz_1e21_V_per_m2": 0.83, "asymmetry": 0.0}}}, "ground_state": {"method": "r²SCAN", "program": "dft", "energy_above_hull_meV_per_atom": 83, "magnetic_order": "ferrimagnetic"}, "notes_on_the_results": {"notes": ["At Zr, Fe1 and Fe2, a coarser mesh of k-points may change the gradient by up to a quarter, or by 0.04 × 10²¹ V/m² where it is small."]}, "run_times": {"this_property": ["r²SCAN single point with electric field gradients, 2 runs (6 atoms, spin-polarised): 51 s (2,250 k-points) and 56 s (4,332 k-points) on 16 vCPUs."]}}